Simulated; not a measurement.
{"formula": "Sr3As4", "space_group": "Fdd2", "property": "point defect", "of": {"defect": "Si on As's site", "site": ["As", "16b", 0.0859, 0.4978, 0.001]}, "method": {"name": "r²SCAN+rVV10 supercell at one k-point, searched from several starting structures in PBEsol, corrected for its size, and set against HSE06's band edges", "program": "VASP 6.6.1, with our DFT code for the band edges and the permittivity, and pydefect 0.10.1 for the correction", "known_error": "Twenty-four acceptors' levels were 0.26 eV from measured ones on average, and mostly too deep; formation energies were 0.5 eV off for Schottky and Frenkel pairs, nearly all in halides, and a like calculation of neutral oxygen vacancies was 0.8 eV off."}, "notes": ["Charges from +1 to −1 were calculated, in a supercell of 56 atoms whose images lie 12.0 Å apart. There, at one mean-value k-point, away from Γ, VASP relaxed 13 defect structures with PBEsol, and then, with r²SCAN+rVV10, the best at each charge that the defect held. A relaxation stops, often at its first step in the second functional, once it is predicted to gain under 4 meV more in the first or 8 meV in the second, and that gain is counted. One that runs out of steps may have up to 50 meV left. The size correction (after Kumagai and Oba) uses a static permittivity of 13.5 to 18.7 by axis. Of two sites it is on the one that is lowest at a charge of −1, by 0.77 eV in PBEsol. Its other charges were started only there, and on another site its levels may differ.", "Only the nearest neighbours are listed, so longer bonds may be left out."], "caution": "The crystal's structure or ground state is in some doubt; see the notes after the results.", "values": {"host_band_gap_eV": 1.14, "stable_charges": [1, 0, -1], "transition_levels": [{"charges": "+1/0", "above_valence_band_eV": 0.21, "below_conduction_band_eV": 0.93}, {"charges": "0/-1", "above_valence_band_eV": 0.62, "below_conduction_band_eV": 0.52}], "formation_energy_with_fermi_level_at_valence_band_top_eV": {"+1": 1.39, "0": 1.6, "-1": 2.22}, "formation_energy_with_fermi_level_in_mid_gap_eV": 1.6, "growth_for_these_energies": {"favours_the_defect": "most", "chemical_potentials_from_elements_at_0_K_eV": {"Si": -0.49, "As": -0.16}, "in_equilibrium_with": ["solid SrAs₃ from the Materials Project", "solid Sr₄SiAs₄ from the Materials Project"]}, "unpaired_electrons": {"+1": 0, "0": 1, "-1": 0}, "capture_of_a_carrier": {"charge_before": -1, "captures": "hole", "zero_phonon_line_eV": 0.62, "relaxation_energy_eV": 0.21, "mean_phonon_energy_meV": 23, "huang_rhys_factor": 9.4, "classical_barrier_to_nonradiative_capture_eV": 0.2, "emission_peak_if_radiative_eV": 0.41, "emission_width_at_300_K_eV": 0.25}}, "structure": {"cell": {"a": 14.845, "b": 17.854, "c": 5.975}, "sites": [["Sr", "8a", 0, 0, 0], ["Sr", "16b", 0.002, 0.1672, 0.4745], ["As", "16b", 0.0859, 0.3299, 0.4811], ["As", "16b", 0.0859, 0.4978, 0.001]], "relaxed_in": "r²SCAN+rVV10", "starting_structure": "a measured one from the Crystallography Open Database"}, "ground_state": {"method": "r²SCAN+rVV10", "program": "our DFT code", "energy_above_hull_meV_per_atom": 0, "magnetic_order": "none"}, "notes_on_the_results": {"notes": ["Aligned by the mean electrostatic potential, HSE06's valence-band top lies 0.17 eV below r²SCAN+rVV10's, and its conduction-band bottom 0.16 eV above r²SCAN+rVV10's, whose gap is 0.81 eV with the supercell's settings. Unless it is said below, a deep level stays put while those edges move, so its depth changes by that edge's shift.", "At a charge of −1, it has 2 As at 2.44 Å, where As had 2 As at 2.47 to 2.55 Å. At a charge of 0, with one unpaired electron and 49% of the atoms' spin on one Si and one As, it has 2 As at 2.35 to 2.43 Å, where As had 2 As at 2.47 to 2.55 Å. At a charge of +1, it has 3 As at 2.33 to 2.48 Å, where As had 2 As at 2.47 to 2.55 Å, and lies 0.4 Å off the site, and one As atom has moved 2.4 Å towards the defect's site.", "At a charge of −1 the defect can capture a hole from the valence-band top, which frees 0.62 eV. The atoms then move, by 2.0 amu^½ Å in mass-weighted distance, and give 0.21 eV to phonons, so the emission peaks at 0.41 eV. Of that relaxation, 0.07 eV is the correction for the cell's size, mostly for the ions' polarisation beyond it. The motion and its forces are only those within the cell. By the forces that set off that motion, the phonons' mean energy is 23 meV, and so the Huang–Rhys factor is 9.4. That makes the band 0.16 eV wide at half its height in the cold, and 0.25 eV at 300 K. The two states' parabolas cross 0.20 eV up, which is the classical barrier to capture without light. Any error in HSE06's gap passes into these energies. Stiff modes rule the phonons' mean energy, so the Huang–Rhys factor is a lower bound. In our tests in GaN, this method's emission peaks were 0.15 to 0.9 eV too low.", "The remaining notes are on the crystal's structure and ground state.", "At its size, the gap in r²SCAN+rVV10 is typically 20 to 40% too narrow, by our tests, and can be under half the real one."]}, "run_times": {"this_property": ["Our DFT code, r²SCAN single point, 2 runs (14 atoms): 14 s (24 k-points) and 41 s (160 k-points) on 4 vCPUs (AMD EPYC).", "Our DFT code, r²SCAN single point with band energies (14 atoms, 81 k-points, bands at 89 k-points): 86 s on 16 vCPUs (Intel Xeon).", "Our DFT code, r²SCAN single point with band energies, 2 runs (14 atoms): 36 s (75 k-points, bands at 4 k-points) and 38 s (81 k-points, bands at 18 k-points) on 4 vCPUs (AMD EPYC).", "Our DFT code, HSE06 single point with band energies (14 atoms, 45 k-points, bands at 3 k-points): 6.7 min on 16 vCPUs (Intel Xeon).", "Our DFT code, r²SCAN DFPT Γ-point phonons, permittivity and Born charges with their ground state (14 atoms, 81 k-points, further k-points of its own for the field's response): 3.0 min on 16 vCPUs (AMD EPYC).", "pydefect, finite-size charge corrections, 19 runs: 2 to 3 s each on 4 vCPUs, summing to 39 s.", "Its runs, timed or not, include those on the perfect crystal, and any on an element, but not those behind its hull of competing phases."]}}